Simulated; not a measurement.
{"formula": "Ag3(AsF6)F2", "space_group": "C222", "property": "relaxed structure and formation energy", "method": {"name": "r²SCAN+rVV10", "program": "dft", "known_error": "On layered crystals in our tests, it missed measured formation enthalpies by 0.08 eV per atom and volumes by 1.9% on average; but in 131 F-rich crystals, r²SCAN+rVV10, mostly without a U, made every volume smaller than the measured one, by 6% on average. Its competing phases and elements may have used any of our builds. Put on one zero, their energies agreed within 0.13 meV per atom in nine of ten, but about one magnetic run in fifty ended in another state."}, "notes": ["The hull is built from a list of measured and predicted phases of these elements, in the same method. Most of those were relaxed by a learned potential and then loosely by DFT, which in a few left the potential's cell as it was.", "In our tests the cohesive energies of 22 transition metals missed by 0.4 eV per atom on average, and a compound carries its elements' errors in proportion.", "A label such as Ag1 counts that element's sites, in the structure's order.", "The formation energy is relative to fcc Ag, grey As and F₂ molecules.", "Our list of phases has no other structure of this formula, so none was compared.", "r²SCAN+rVV10 puts Cu's and Ag's filled d levels too high, so such a compound's gap is typically 1 to 2 eV too narrow, and can close."], "caution": "Some of these results are doubtful; see the notes after them.", "values": {"formation_energy_eV_per_atom": -1.676, "energy_above_hull_meV_per_atom": 116, "cohesive_energy_eV_per_atom": 3.31, "band_gap_eV": 1.69, "gap_is_direct": true, "least_direct_gap_eV": 1.69, "density_g_per_cm3": 4.86, "volume_Å3_per_atom": 15.68, "magnetic_order": "none", "dimensions_of_bonding": 3, "is_polar": false, "nearest_neighbours_Å": {"As–F": 1.72, "Ag–F": 2.12}, "neighbours": {"Ag1": "2 F at 2.12 Å (180° apart) and 4 Ag at 2.97 Å", "Ag2": "4 F (2 at 2.29 and 2 at 2.37 Å) and 2 Ag at 2.97 Å [AgF₄, with angles of 76, 110, 115 and 119°]", "As": "6 F (2 at 1.72 and 4 at 1.75 Å) [AsF₆ octahedron]", "F1": "3 Ag (1 at 2.12 and 2 at 2.29 Å)", "F2": "1 As at 1.72 Å", "F3": "1 As at 1.75 Å and 1 Ag at 2.37 Å (As–F–Ag 116°)"}, "lowest_mixture_of_other_formulas": [{"formula": "AgAsF6", "space_group": "R-3", "share_of_atoms": 0.667, "formation_energy_eV_per_atom": -2.103, "structure_is_from": "Alexandria"}, {"formula": "AgF", "space_group": "P6_3/mmc", "share_of_atoms": 0.333, "formation_energy_eV_per_atom": -1.169, "structure_is_from": "our own calculations"}], "energy_above_that_mixture_meV_per_atom": 116}, "structure": {"cell": {"a": 5.599, "b": 7.609, "c": 8.836}, "sites": [["Ag", "2a", 0, 0, 0], ["Ag", "4k", 0.25, 0.25, 0.7956], ["As", "2d", 0, 0, 0.5], ["F", "4g", 0, 0.2781, 0], ["F", "4h", 0, 0.2266, 0.5], ["F", "8l", 0.2197, -0.0043, 0.6409]], "relaxed_in": "r²SCAN+rVV10", "before_relaxation": {"source": "a calculated one from the Alexandria database", "space_group": "C222", "cell": {"a": 5.851, "b": 10.498, "c": 7.797}, "sites": [["Ag", "2a", 0, 0, 0], ["Ag", "4k", 0.25, 0.25, 0.7799], ["As", "2d", 0, 0, 0.5], ["F", "4g", 0, 0.2033, 0], ["F", "4h", 0, 0.1708, 0.5], ["F", "8l", 0.215, 0.0027, 0.6608]]}}, "notes_on_the_results": {"notes": ["DFT reaches this structure both by itself and after a learned potential has taken the relaxation's first steps. No distortion of lower symmetry was looked for, except any that an order of spins or orbitals brings, so the crystal may be unstable against one.", "The crystal's relaxation moved far from the starting structure.", "Through its 2 F, Ag1 shares corners with 4 Ag (Ag–F–Ag 85°). Through its 4 F, Ag2 shares corners with 4 Ag (Ag–F–Ag 85 to 169°) and 2 As. Through its 6 F, As shares corners with 4 Ag.", "The crystal's strongest bonds, judged by their lengths, formed layers before its relaxation, and now form a three-dimensional network. A bond that joins them, Ag–F, has shortened from 2.76 to 2.37 Å.", "The AgF in the mixture lies 30 meV per atom below a measured form, which is in space group Fm-3m (COD 9008598).", "No moments survive from a start with parallel spins.", "The band gap is direct, at Γ."]}, "run_times": {"relaxation_and_ground_state": ["The learned potential PET-MAD, first guess at the structure, which DFT may not use (12 atoms): 18 s on 4 vCPUs (AMD EPYC).", "r²SCAN+rVV10 single point, 3 runs (12 atoms): from 20 s (48 k-points, spin-polarised) to 31 s (240 k-points) on 4 vCPUs (AMD EPYC), summing to 71 s.", "r²SCAN+rVV10 relaxation, 4 runs (12 atoms): from 10 s (48 k-points, 2 steps) to 39 s (48 k-points, 11 steps) on 4 vCPUs (AMD EPYC), summing to 92 s.", "r²SCAN+rVV10 single point with band energies (12 atoms, 48 k-points, bands at 70 k-points): 11 s on 16 vCPUs (AMD EPYC).", "r²SCAN+rVV10 single point with band energies (12 atoms, 48 k-points, bands at 16 k-points): 11 s on 4 vCPUs (AMD EPYC).", "Together these used 16 vCPU-minutes."]}}